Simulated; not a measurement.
{"formula": "Ca2AlRuO6", "space_group": "C2/m", "property": "altermagnetism and spin splitting", "method": {"name": "r²SCAN", "program": "dft", "known_error": "Its classing of a given order agreed with a second analysis for all 137 antiferromagnets in our tests, so it is as sure as the calculated order and structure."}, "notes": ["These values belong to the calculated collinear order, which may well not be the real one, and another order would have others.", "The remaining notes are on the crystal's structure and ground state.", "r²SCAN can choose the wrong magnetic order, or give one to a crystal that really has none."], "caution": "The crystal's structure or ground state is in some doubt; see the notes after the results.", "structure": {"cell": {"a": 9.217, "b": 5.326, "c": 5.368, "beta": 125.58}, "sites": [["Ca", "4i", 0.2506, 0, 0.76], ["Al", "2a", 0, 0, 0], ["Ru", "2d", 0, 0.5, 0.5], ["O", "4i", 0.2467, 0, 0.3251], ["O", "8j", 0.0424, 0.2467, 0.7958]], "relaxed_in": "r²SCAN", "starting_structure": "a calculated one from the Alexandria database"}, "values": {"is_altermagnet": false, "largest_spin_moment_within_a_sphere_μB": 1.51}, "ground_state": {"method": "r²SCAN", "program": "dft", "energy_above_hull_meV_per_atom": 0, "magnetic_order": "antiferromagnetic"}, "notes_on_the_results": {"notes": ["In the calculated order, spins are opposed in 3/5 of the Ru–Ru pairs at 5.32 Å and in all at 5.37 Å. The real crystal's pattern can be another.", "It isn't an altermagnet, since a translation takes one spin's atoms to the other's, which makes the two spins' bands the same at every k-point. None of the orders that were searched is one.", "The remaining notes are on the crystal's structure and ground state.", "In rougher runs, whose k-points may differ, another magnetic order has nearly the lowest one's energy, and a gap in r²SCAN that is about 0.4 eV narrower.", "Without a U, the gap in r²SCAN of a compound with moments on an open d shell can be several times too narrow.", "The ground state leaves out spin–orbit coupling, which is strong on Ru, and can change or remove the moments, and with them the order and any gap."]}}